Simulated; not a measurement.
{"formula": "Cs7Au5O2", "space_group": "Immm", "property": "Seebeck coefficient against doping and temperature", "of": {"carriers": "holes"}, "method": {"name": "Boltzmann equation at a constant relaxation time, on HSE06's bands with spin–orbit coupling, as our own script fitted them to its levels and r²SCAN's", "program": "The DFT code and BoltzTraP2 26.3.1", "known_error": "In our tests on 16 doped crystals with gaps under 1 eV in r²SCAN, it missed 66 measured coefficients by 20 μV/K in the median, and nine in ten by under 70. Our checks add no k-points between the lines that a note describes, so a value can occasionally be off by several times what they show, above all where many bands cross near an edge, as in a supercell."}, "notes": ["Each mass is that of one parabolic band with as many holes and the same conductivity or Seebeck coefficient.", "While one sign of carrier conducts, the coefficient depends on how the relaxation time changes with energy, and not on its length. The second set of values has scattering in proportion to the density of states, which in doped crystals missed measurements by more, nearly always falling short, and sometimes had the wrong sign.", "The highest power factor is sought among the dopings of 10¹⁷ to 10²¹ per cm³ that give the coefficient the carriers' own sign, and leave the Fermi level within 0.5 eV of the gap.", "Doping only moves the Fermi level in the static crystal's bands, which is crude at 10²¹ per cm³. Phonon drag and polarons are left out, and whether the crystal can be so doped or so heated isn't calculated.", "The remaining notes are on the crystal's structure and ground state.", "In an intermetallic compound, boride, carbide or silicide of a transition metal, the gap in r²SCAN can be too wide as well as too narrow.", "With spin–orbit coupling a gap in r²SCAN is usually too narrow, so it needn't be nearer the real one than the gap without."], "caution": "Some of these results are doubtful; see the notes after them.", "values": {"net_doping_per_cm3": [1e+18, 1e+19, 1e+20, 1e+21], "seebeck_coefficient_microvolt_per_K": {"300 K": [628, 430, 232, 35], "600 K": [671, 472, 273, 64], "900 K": [693, 495, 296, 89]}, "seebeck_coefficient_with_scattering_by_density_of_states_microvolt_per_K": {"300 K": [616, 418, 221, 38], "600 K": [664, 466, 267, 56], "900 K": [685, 488, 289, 79]}, "seebeck_coefficient_by_axis_microvolt_per_K": {"a": {"300 K": [637, 438, 240, 38], "600 K": [674, 476, 276, 61], "900 K": [694, 495, 296, 85]}, "b": {"300 K": [598, 399, 198, 16], "600 K": [653, 454, 256, 78], "900 K": [692, 495, 297, 110]}, "c": {"300 K": [null, null, null, null], "600 K": [null, null, null, null], "900 K": [null, null, null, null]}}, "conductivity_over_relaxation_time_1e18_per_ohm_m_s": {"300 K": [0.01, 0.1, 0.98, 6.7], "600 K": [0.0074, 0.074, 0.72, 5.0], "900 K": [0.0054, 0.054, 0.52, 3.8]}, "conductivity_over_relaxation_time_by_axis_1e18_per_ohm_m_s": {"a": {"300 K": [0.024, 0.24, 2.3, 18], "600 K": [0.018, 0.18, 1.8, 13], "900 K": [0.014, 0.14, 1.3, 9.6]}, "b": {"300 K": [0.0065, 0.064, 0.59, 2.3], "600 K": [0.0038, 0.038, 0.36, 2.1], "900 K": [0.0027, 0.027, 0.26, 1.8]}, "c": {"300 K": [null, null, null, null], "600 K": [null, null, null, null], "900 K": [null, null, null, null]}}, "undoped_seebeck_coefficient_microvolt_per_K": {"900 K": -876}, "undoped_seebeck_coefficient_with_scattering_by_density_of_states_microvolt_per_K": {"900 K": -956}, "undoped_seebeck_coefficient_by_axis_microvolt_per_K": {"a": {"900 K": -697}, "b": {"900 K": -998}, "c": {"900 K": -1057}}, "undoped_conductivity_over_relaxation_time_1e18_per_ohm_m_s": {"900 K": 0.00025}, "undoped_conductivity_over_relaxation_time_by_axis_1e18_per_ohm_m_s": {"a": {"900 K": 0.00032}, "b": {"900 K": 0.00029}, "c": {"900 K": 0.00013}}, "undoped_carriers_of_each_sign_per_cm3": {"900 K": 4300000000000000.0}, "fermi_level_below_the_valence_band_top_eV": {"300 K": [-0.14, -0.08, -0.02, 0.1], "600 K": [-0.32, -0.2, -0.08, 0.08], "900 K": [-0.52, -0.34, -0.16, 0.06]}, "conductivity_mass_in_electron_masses": {"300 K": [2.8, 2.8, 2.9, 4.2], "600 K": [3.8, 3.8, 3.9, 5.6], "900 K": [5.2, 5.2, 5.4, 7.4]}, "seebeck_mass_in_electron_masses": {"300 K": [2.8, 2.8, 2.7, 1.2], "600 K": [2.0, 2.0, 1.9, 1.1], "900 K": [1.6, 1.6, 1.5, 1.1]}, "highest_power_factor_over_relaxation_time_1e10_W_per_m_K2_s": {"300 K": 5.6, "600 K": 6.3, "900 K": 5.8}, "doping_at_that_power_factor_per_cm3": {"300 K": 2e+20, "600 K": 2e+20, "900 K": 3e+20}, "seebeck_coefficient_at_that_power_factor_microvolt_per_K": {"300 K": 182, "600 K": 195, "900 K": 198}, "gap_of_these_bands_eV": 1.71}, "structure": {"cell": {"a": 6.03, "b": 9.663, "c": 17.235}, "sites": [["Cs", "2a", 0, 0, 0], ["Cs", "4h", 0, 0.2093, 0.5], ["Cs", "8l", 0, 0.2801, 0.1687], ["Au", "2d", 0.5, 0, 0.5], ["Au", "4i", 0, 0, 0.3133], ["Au", "4j", 0.5, 0, 0.1467], ["O", "4g", 0, 0.2918, 0]], "relaxed_in": "r²SCAN", "starting_structure": "a measured one from the Crystallography Open Database"}, "ground_state": {"method": "r²SCAN", "program": "dft", "energy_above_hull_meV_per_atom": 0, "magnetic_order": "none"}, "notes_on_the_results": {"notes": ["The bands are r²SCAN's, corrected by a fit to HSE06's own levels at 34 k-points. Near the edges the fit misses a point that is left out of it by about 6 meV, on average.", "The bands have a gap of 1.71 eV, against a gap of 0.96 eV in r²SCAN with spin–orbit coupling.", "Within 0.3 eV of their top, the valence bands have maxima at the zone-boundary point k = (0, 0.5, 0.5) (one valley) and at the zone-boundary point k = (0, 0.5, 0.5) (one valley, 0.28 eV lower). Here k is in the reciprocal axes of the conventional cell. Valleys with a barrier of under 15 meV between them count as one. Where two bands cross, the interpolation can make the crossing look like a valley.", "The sums count the calculated bands' states within 1.2 eV of the band edges, with BoltzTraP2's limit on the Fermi function's argument (fd._FD_XMAX) set to 60. For the second set, our script finds the mean squared velocity at each energy in bins of 0.005 meV, on up to eight randomly shifted k-meshes.", "BoltzTraP2 interpolated the bands from 268 k-points that symmetry leaves distinct, and misses further points near the edges by about 1 meV. The crystal's lattice planes lie up to 8.6 Å apart, so each k-point near a band edge was put on a line of 16 across the zone, at right angles to those planes. As a check, the sums were repeated with lines of half as many, and with a Fourier series that is smoother from one line to the next, each time with other random shifts. That changes the given tables of Seebeck coefficients and conductivities by 3% or less, with a coefficient's size taken as at least 86 μV/K and at most 500. The values along an axis are null wherever it conducts under 2% as well as the best, since the fit's errors of a few meV can exceed the bands' own dispersion along it.", "The undoped values hang on the gap, and the coefficient above all on the assumption that electrons and holes have the same relaxation time. At 900 K they hold only for a perfect crystal, since a real one's defects can outnumber so few carriers. At 300 and 600 K so few carriers cross the gap that they aren't given.", "The values without an axis are for grains of all orientations side by side. It can conduct under 5% as well along c as it does at best, so the coefficient there is of little use."]}, "run_times": {"this_property": ["r²SCAN+SOC single point with band energies, 6 runs (14 atoms, 24 k-points): from 14 s (bands at 14 k-points) to 61 s (bands at 77 k-points) on 16 vCPUs, summing to 3.2 min.", "Gaussian-process model of a hybrid's correction to the bands, 3 runs: 1 to 2 s each on 4 vCPUs (AMD EPYC), summing to 5 s.", "HSE06+SOC single point with band energies, 3 runs (14 atoms, 9 k-points, light settings): from 2.6 min (bands at 12 k-points) to 3.0 min (bands at 9 k-points) on 32 vCPUs (Intel Xeon), summing to 8.3 min.", "r²SCAN+SOC single point with band energies, 2 runs (14 atoms, 24 k-points, bands at 83 k-points): 98 s to 1.8 min each on 16 vCPUs (Intel Xeon).", "BoltzTraP2, band interpolation and Boltzmann transport, 3 runs (14 atoms, 10 bands): from 13 s (268 irreducible k-points) to 14 s (189 irreducible k-points) on 4 vCPUs (Intel Xeon), summing to 40 s.", "BoltzTraP2, band interpolation and search for valleys (14 atoms, 10 bands, 108 irreducible k-points): 4 s on 4 vCPUs (Intel Xeon).", "Together these used 6.2 vCPU-hours."]}}